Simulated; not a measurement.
{"formula": "LaIr2SnSb", "space_group": "P4/nmm", "property": "Mössbauer parameters", "of": {"nucleus": "121Sb"}, "method": {"name": "r²SCAN", "program": "dft", "known_error": "In our tests its isomer shifts missed 16 measured ones by 0.5 mm/s on average, and its quadrupole couplings missed 83 measured ones of various elements, three of them Sb's, by 10% in the median."}, "notes": ["The parameters are for atoms at rest. Velocities are for the γ ray of 37.13 keV. The coupling is eQVzz, for the ground level's tabulated quadrupole moment Q of −543 mb (Stone, IAEA, INDC(NDS)-0833, 2021).", "The isomer shift is against InSb, from the density at the nucleus by a straight line that is fitted to the measured shifts of 16 sites. In our tests that line put InSb itself at +0.47 mm/s, and not at zero. How well it ranks similar crystals hasn't been tested.", "Spin–orbit coupling is left out, which can move the gradients at and beside Ir, Sn and Sb. In our tests it moved some heavy elements' by next to nothing, and Bi's in Bi₂Se₃ by over half."], "structure": {"origin_choice": 2, "cell": {"a": 4.434, "c": 11.035}, "sites": [["La", "2c", 0.25, 0.25, 0.2518], ["Ir", "2a", 0.75, 0.25, 0], ["Ir", "2c", 0.25, 0.25, 0.6351], ["Sn", "2b", 0.75, 0.25, 0.5], ["Sb", "2c", 0.25, 0.25, 0.8668]], "relaxed_in": "r²SCAN", "starting_structure": "a guess, made by putting other elements into another crystal's structure, and relaxing or resizing it with learned potentials"}, "values": {"sites": {"Sb": {"isomer_shift_mm_per_s": 2.62, "quadrupole_coupling_mm_per_s": 2.8, "Vzz_1e21_V_per_m2": -6.39, "asymmetry": 0, "Vzz_axis": "along c (towards a neighbouring Ir)"}}}, "ground_state": {"method": "r²SCAN", "program": "dft", "energy_above_hull_meV_per_atom": 0, "magnetic_order": "none"}, "notes_on_the_results": {"notes": ["By Löwdin's projections, Sb's valence shell holds 1.50 s and 3.40 p electrons, of which the p orbital along the axis of Vzz holds 1.14 electrons, and the two across it 1.13 each on average. These counts move charge from anions to cations, so they compare only between sites with like neighbours, and to about 0.03 electron. In our tests an imbalance of under 0.2 electron followed the gradient poorly. In a few test crystals an s electron was worth about −19 mm/s of shift, and a p electron +1."]}, "run_times": {"this_property": ["r²SCAN single point with electric field gradients (10 atoms, 1,960 k-points): 22 s on 16 vCPUs (AMD EPYC).", "r²SCAN single point with electric field gradients (10 atoms, 784 k-points): 41 s on 4 vCPUs (AMD EPYC).", "r²SCAN single point (10 atoms, 384 k-points): 28 s on 4 vCPUs (AMD EPYC).", "Together these used 10 vCPU-minutes."]}}